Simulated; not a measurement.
{"formula": "ZnO", "space_group": "P6_3mc", "property": "Seebeck coefficient against doping and temperature", "of": {"carriers": "electrons"}, "method": {"name": "Boltzmann equation at a constant relaxation time, on HSE06's bands with spin–orbit coupling", "program": "The DFT code and BoltzTraP2 26.3.1", "known_error": "In our only tests with gaps over 1 eV in r²SCAN, on three oxides and TiCoSb, whose gaps reach 2.2 eV, it fell short of all 14 measured coefficients, typically by a third. Our tests had bands that were fitted to HSE06's levels at fewer k-points. Our checks add no k-points between the lines that a note describes, so a value can occasionally be off by several times what they show, above all where many bands cross near an edge, as in a supercell."}, "notes": ["Each mass is that of one parabolic band with as many electrons and the same conductivity or Seebeck coefficient.", "The values without an axis are for grains of all orientations side by side.", "While one sign of carrier conducts, the coefficient depends on how the relaxation time changes with energy, and not on its length. The second set of values has scattering in proportion to the density of states, which in doped crystals missed measurements by more, nearly always falling short, and sometimes had the wrong sign.", "The highest power factor is sought among the dopings of 10¹⁷ to 10²¹ per cm³ that give the coefficient the carriers' own sign, and leave the Fermi level within 0.5 eV of the gap.", "Doping only moves the Fermi level in the static crystal's bands, which is crude at 10²¹ per cm³. Phonon drag and polarons are left out, and whether the crystal can be so doped or so heated isn't calculated.", "The remaining notes are on the crystal's structure and ground state.", "A crystal with this formula and space group has been made, but this one began from another, predicted structure, and needn't have the same arrangement of atoms.", "The gap of an oxide of Zn, Cd, In or tetravalent Sn in r²SCAN is often half the real one."], "structure": {"cell": {"a": 3.224, "c": 15.732}, "sites": [["Zn", "2a", 0, 0, 0], ["Zn", "2b", "1/3", "2/3", 0.1665], ["Zn", "2b", "1/3", "2/3", 0.8333], ["O", "2a", 0, 0, 0.1252], ["O", "2b", "1/3", "2/3", 0.292], ["O", "2b", "1/3", "2/3", 0.9588]], "relaxed_in": "r²SCAN", "starting_structure": "a calculated one from the Open Quantum Materials Database"}, "values": {"net_doping_per_cm3": [1e+18, 1e+19, 1e+20, 1e+21], "seebeck_coefficient_microvolt_per_K": {"300 K": [-314, -137, -37, null], "600 K": [-405, -215, -73, null], "900 K": [-460, -266, -104, null]}, "seebeck_coefficient_with_scattering_by_density_of_states_microvolt_per_K": {"300 K": [-268, -99, null, null], "600 K": [-355, -168, null, null], "900 K": [-407, -215, -64, null]}, "seebeck_coefficient_by_axis_microvolt_per_K": {"a": {"300 K": [-314, -136, -37, null], "600 K": [-405, -214, -72, null], "900 K": [-459, -265, -103, null]}, "c": {"300 K": [-313, -137, null, null], "600 K": [-405, -215, null, null], "900 K": [-460, -267, null, null]}}, "conductivity_over_relaxation_time_1e18_per_ohm_m_s": {"300 K": [0.11, 1.1, 9.5, null], "600 K": [0.11, 1.0, 9.4, null], "900 K": [0.1, 1.0, 9.3, null]}, "conductivity_over_relaxation_time_by_axis_1e18_per_ohm_m_s": {"a": {"300 K": [0.11, 1.1, 9.5, null], "600 K": [0.11, 1.0, 9.4, null], "900 K": [0.1, 1.0, 9.2, null]}, "c": {"300 K": [0.11, 1.1, 9.4, null], "600 K": [0.11, 1.1, 9.6, null], "900 K": [0.1, 1.0, 9.5, null]}}, "fermi_level_above_the_conduction_band_bottom_eV": {"300 K": [-0.03, 0.06, 0.29, null], "600 K": [-0.11, 0.02, 0.28, null], "900 K": [-0.22, -0.03, 0.27, null]}, "conductivity_mass_in_electron_masses": {"300 K": [0.25, 0.26, 0.3, null], "600 K": [0.26, 0.27, 0.3, null], "900 K": [0.28, 0.28, 0.3, null]}, "seebeck_mass_in_electron_masses": {"300 K": [0.25, 0.25, 0.27, null], "600 K": [0.25, 0.25, 0.27, null], "900 K": [0.26, 0.26, 0.27, null]}, "highest_power_factor_over_relaxation_time_1e10_W_per_m_K2_s": {"300 K": 2.0, "600 K": 5.6, "900 K": 10}, "doping_at_that_power_factor_per_cm3": {"300 K": 1e+19, "600 K": 3e+19, "900 K": 6e+19}, "seebeck_coefficient_at_that_power_factor_microvolt_per_K": {"300 K": -132, "600 K": -132, "900 K": -131}, "gap_of_these_bands_eV": 2.43}, "ground_state": {"method": "r²SCAN", "program": "dft", "energy_above_hull_meV_per_atom": 6, "magnetic_order": "none"}, "notes_on_the_results": {"notes": ["HSE06's levels were calculated at every k-point. A rough fit to them, from r²SCAN's bands, served only to choose the first of those k-points.", "The bands have a gap of 2.43 eV, against a gap of 1.14 eV in r²SCAN with spin–orbit coupling.", "The sums count the calculated bands' states within 1.2 eV of the band edges, with BoltzTraP2's limit on the Fermi function's argument (fd._FD_XMAX) set to 60. For the second set, our script finds the mean squared velocity at each energy in bins of 0.005 meV, on up to eight randomly shifted k-meshes.", "BoltzTraP2 interpolated the bands from 123 k-points that symmetry leaves distinct, and misses further points near the edges by about 2 meV. The crystal's lattice planes lie up to 15.7 Å apart, so each k-point near a band edge was put on a line of 12 across the zone, at right angles to those planes. As a check, the sums were repeated with lines of half as many, and with a Fourier series that is smoother from one line to the next, each time with other random shifts. That changes the given tables of Seebeck coefficients and conductivities by 5% or less, with a coefficient's size taken as at least 86 μV/K and at most 500. Any that it changes by over 5%, or doesn't give, is null, as is an axis's coefficient wherever its conductivity is. So is any mass or power factor that rests on one, or itself changes by over 10%, or whose best doping isn't settled.", "A Seebeck coefficient is also null where the Fermi level would lie over 0.5 eV beyond the gap, which wasn't calculated.", "The remaining notes are on the crystal's structure and ground state.", "The crystal lies 6 meV per atom above another structure of this formula, a measured one (COD 2300450) in space group P6_3mc too but with its atoms arranged differently."]}, "run_times": {"this_property": ["r²SCAN+SOC single point with band energies, 3 runs (12 atoms, 98 k-points): from 9 s (bands at 10 k-points) to 13 s (bands at 38 k-points) on 16 vCPUs (AMD EPYC), summing to 34 s.", "r²SCAN+SOC single point with band energies, 3 runs (12 atoms, 98 k-points): from 14 s (bands at 6 k-points) to 21 s (bands at 3 k-points) on 4 vCPUs (AMD EPYC), summing to 53 s.", "Gaussian-process model of a hybrid's correction to the bands, 4 runs: 1 to 2 s each on 4 vCPUs (AMD EPYC), summing to 6 s.", "HSE06+SOC single point with band energies, 3 runs (12 atoms, 50 k-points, light settings): from 2.0 min (bands at 12 k-points) to 3.5 min (bands at 18 k-points) on 16 vCPUs (AMD EPYC), summing to 7.6 min.", "HSE06+SOC single point with band energies, 2 runs (12 atoms, 50 k-points, light settings): 9.9 min (bands at 80 k-points) and 16 min (bands at 63 k-points) on 16 vCPUs (Intel Xeon).", "BoltzTraP2, band interpolation and Boltzmann transport, 3 runs (12 atoms, 32 bands): from 59 s (84 irreducible k-points) to 71 s (123 irreducible k-points) on 4 vCPUs (AMD EPYC), summing to 3.3 min.", "Together these used 9.2 vCPU-hours."]}}